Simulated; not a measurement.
{"material": "amorphous SiO₂/largely crystalline HfO₂ with an oxide layer of 75% Sr and 25% Nb", "family": "dipole layers between amorphous silica and largely crystalline hafnia", "design": {"dopant": "Nb", "codopant": "Sr", "share": 75}, "added_cations_1e14_per_cm2": {"Nb": 1.81, "Sr": 5.44}, "method": "Learned potentials made this structure. NEP89 quenched the two films, and PET-MAD relaxed them, and then, with every mass set to 25 u, melted the middle of the stack at 5000 K, held it at 3200 K for 4.5 ps, cooled it to 1400 K in 9 ps and then to 100 K, and relaxed it. r²SCAN at 500 eV (PAW, Γ point, dipole correction) then relaxed it for up to 12 steps, towards 0.12 eV/Å. Atoms tagged 0 stayed where the potentials put them, and those tagged 2 moved as one body. The undoped stacks' and crystalline oxides' values were calculated beforehand in the DFT code, with the same PAW files. A threshold shift is the vacuum step of a blank, which is the same stack with a layer of HfO₂, less this stack's.", "check_against_measurements": "This method missed its check: for six elements, differences between mean shifts were 0.32 V off, where 0.25 was allowed and predicting no change gives 0.44. That supports a large change's direction, and not its size. The other quantities are unchecked. No measured shift was compared for Nb. Measured with Sr alone, in other stacks: the most negative of five caps of unknown dose (Kirsch et al., Applied Physics Letters, 2008), whose shifts were 0.25 to 0.6 V in size (Sivasubramani et al., VLSI Symposium 2007).", "limits": "There is no silicon channel, gate metal or fixed charge, and the layer was put at the interface by hand. The potentials have no explicit long-range electrostatics. PET-MAD's energies favour large dipoles more than r²SCAN's do, so it probably exaggerates differences between layers. The slab's free faces can set its gap. The melt's height is fixed by an assumed volume for each oxide, which the added thickness mostly repeats.", "note": "This is one small glass. Its step scatters from glass to glass by 0.6 to 1.2 V, depending on the layer, so only the mean of many is a prediction. A state's shares are as the DFT code divides it among the atoms, and another division would give other shares.", "zero_of_the_shifts": "The blank only adds HfO₂ to HfO₂, which should shift nothing, yet its vacuum step lies 0.26 ± 0.05 V from that of the stack with no layer, for an unknown cause. So the zero of these shifts is unsure by about that much, and those from the blank were mostly more negative than the measured ones.", "threshold_shift_of_all_cells_V": {"mean": -0.974, "standard_error": 0.083, "cells": 128, "mean_from_the_stack_with_no_layer": -0.709}, "r2SCAN": {"vacuum_step_hafnia_less_silica_eV": 0.089, "slab_gap_eV": 3.725, "highest_filled_state_shares": {"Si": 0.0, "O": 0.93, "Hf": 0.04, "Sr": 0.02, "Nb": 0.0}, "lowest_empty_state_shares": {"Si": 0.27, "O": 0.69, "Hf": 0.0, "Sr": 0.01, "Nb": 0.02}, "threshold_shift_V": -2.181, "largest_force_left_eV_per_angstrom": 0.306, "dopants": {"Nb": {"effective_coordination_number": 4.19, "oxygen_bond_angstrom": 1.878, "share_of_its_oxygens_on_Si": 0.33, "share_of_its_oxygens_on_Hf": 0.33}, "Sr": {"effective_coordination_number": 5.74, "oxygen_bond_angstrom": 2.523, "share_of_its_oxygens_on_Si": 0.5, "share_of_its_oxygens_on_Hf": 0.5}}, "Si_O_Si_bridges": 42, "oxygens_on_one_Si": 12, "O_O_bonds": 0}, "structure_from_the_learned_potentials": {"cell_angstrom": [10.5, 10.5, 29.0], "elements": "Si O Si Si Si O O O O Si O O Si O O O O O Si O O Si O O Si Si O Si O Si O O O O Si O O Si O Si O O O Si Si O Si Si Si O Si O O O Si O O O O O O O O Si O O O O O Si O O O Hf Hf Hf Hf Hf Hf O Hf O Hf O O O O O Hf Hf O O O O Hf O O O Hf O O O O O Hf O O O O Hf Hf Hf Hf O O O O O O O O Hf O Hf O O O Hf O O O O Hf O O O O Hf O Hf O O Hf O O O O O Sr O O Sr Sr O Sr O Sr O O Nb Nb Sr O", "tags": "1111011000111011111000110010011000100100011110010011110001100100001101111212212111112121222112222111121212112122121122111121122111221122222212221111111111111111111", "positions_angstrom": [[9.429, 2.282, 14.486], [0.299, 6.81, 15.217], [8.141, 7.689, 12.035], [2.322, 7.329, 9.413], [8.864, 7.868, 6.25], [0.974, 4.48, 12.162], [3.254, 6.122, 13.649], [5.533, 2.681, 6.588], [7.373, 4.471, 5.948], [2.384, 2.802, 8.803], [1.905, 0.143, 12.237], [1.775, 6.05, 10.248], [5.722, 6.582, 10.717], [10.433, 10.126, 8.478], [4.258, 10.271, 10.681], [8.536, 1.303, 9.556], [8.422, 8.272, 10.48], [3.32, 1.791, 9.614], [7.67, 7.54, 9.23], [9.747, 3.645, 5.299], [7.304, 3.575, 8.392], [9.928, 2.061, 5.679], [9.387, 6.86, 12.513], [2.305, 0.894, 14.864], [4.35, 5.27, 8.708], [6.373, 3.944, 7.098], [2.316, 8.562, 10.504], [0.784, 9.171, 7.466], [3.167, 4.187, 8.588], [0.408, 8.382, 15.647], [9.56, 8.913, 16.404], [6.188, 0.344, 5.569], [8.029, 0.079, 7.414], [1.421, 7.861, 8.152], [4.169, 7.31, 13.152], [2.064, 2.247, 7.34], [4.922, 0.519, 7.922], [7.398, 2.444, 9.681], [10.311, 8.581, 6.329], [8.949, 4.845, 6.08], [3.718, 6.763, 8.787], [0.684, 9.32, 14.266], [7.144, 10.18, 15.597], [8.743, 4.722, 9.164], [4.646, 0.883, 9.529], [1.906, 10.106, 6.783], [2.13, 1.106, 6.207], [0.907, 4.685, 10.595], [5.07, 1.144, 6.421], [5.334, 5.141, 7.439], [3.007, 9.623, 11.566], [7.623, 8.677, 13.196], [5.973, 1.768, 9.977], [7.711, 5.926, 9.296], [7.746, 10.481, 5.808], [3.649, 1.097, 5.623], [9.071, 6.394, 5.575], [5.245, 5.148, 10.071], [8.183, 3.615, 10.467], [9.815, 1.931, 7.308], [0.899, 1.515, 5.208], [6.441, 4.335, 14.166], [9.45, 4.824, 7.637], [9.256, 0.728, 8.247], [8.181, 7.773, 7.735], [7.981, 8.925, 5.369], [4.5, 7.117, 11.573], [5.719, 2.668, 16.264], [8.751, 1.072, 5.091], [1.266, 0.326, 13.801], [6.09, 7.72, 9.579], [1.168, 3.291, 9.746], [10.383, 8.509, 19.01], [7.104, 9.151, 23.479], [5.192, 7.702, 18.542], [8.854, 6.567, 22.38], [5.352, 1.315, 22.378], [3.642, 5.075, 19.728], [5.352, 6.564, 22.382], [5.597, 8.183, 16.617], [7.331, 5.16, 19.756], [5.993, 4.124, 18.716], [0.17, 4.931, 16.367], [7.079, 1.189, 18.172], [1.851, 10.446, 23.849], [8.791, 3.887, 20.144], [0.107, 5.158, 21.901], [0.36, 6.423, 17.87], [0.103, 9.153, 23.48], [1.852, 6.565, 22.385], [0.1, 10.407, 21.896], [1.884, 1.077, 20.16], [0.48, 3.857, 18.128], [3.601, 10.402, 21.894], [0.103, 3.901, 23.482], [7.104, 2.428, 22.09], [1.85, 2.752, 23.906], [1.815, 6.032, 20.115], [8.908, 7.404, 18.009], [9.687, 3.878, 14.759], [6.96, 6.76, 18.423], [8.854, 8.002, 23.907], [8.932, 6.544, 20.134], [5.352, 10.443, 23.851], [7.045, 10.467, 19.805], [0.104, 7.684, 22.09], [9.157, 1.656, 15.911], [8.879, 0.675, 20.327], [8.851, 10.444, 23.855], [3.566, 10.333, 19.727], [8.854, 1.316, 22.38], [3.603, 9.151, 23.478], [0.228, 10.324, 19.811], [1.853, 8.005, 23.909], [5.334, 1.25, 20.185], [7.89, 9.221, 18.463], [7.105, 10.401, 21.894], [3.602, 7.677, 22.093], [1.668, 8.572, 16.637], [1.969, 9.062, 20.123], [3.883, 0.861, 17.914], [8.629, 0.207, 17.117], [0.102, 2.435, 22.087], [5.273, 2.286, 18.293], [7.92, 7.094, 15.854], [7.104, 7.678, 22.091], [8.85, 5.193, 23.852], [1.815, 7.728, 18.588], [3.521, 8.895, 18.266], [10.383, 0.606, 18.019], [5.353, 2.751, 23.904], [3.599, 5.15, 21.898], [10.319, 4.984, 19.574], [3.614, 6.383, 18.223], [7.1, 5.152, 21.896], [3.602, 2.428, 22.091], [5.351, 5.193, 23.854], [3.602, 3.9, 23.482], [8.854, 2.752, 23.908], [1.85, 1.317, 22.376], [5.423, 9.174, 19.904], [5.353, 8.002, 23.905], [7.103, 3.899, 23.48], [1.853, 5.194, 23.861], [4.826, 2.098, 13.503], [5.301, 6.23, 20.27], [6.964, 6.494, 11.775], [5.349, 7.708, 14.148], [1.795, 2.101, 17.381], [1.773, 4.072, 15.816], [9.962, 5.189, 10.107], [2.706, 3.61, 13.738], [6.546, 5.179, 16.5], [0.078, 1.462, 13.647], [1.134, 7.01, 12.866], [3.538, 3.346, 18.863], [8.571, 4.648, 12.685], [8.753, 5.242, 17.82], [8.035, 2.187, 13.605], [6.263, 2.553, 14.443], [6.914, 8.414, 15.082], [3.756, 9.734, 15.981], [3.344, 8.766, 12.937]]}, "structure_after_r2SCAN": {"cell_angstrom": [10.5, 10.5, 29.0], "elements": "Si O Si Si Si O O O O Si O O Si O O O O O Si O O Si O O Si Si O Si O Si O O O O Si O O Si O Si O O O Si Si O Si Si Si O Si O O O Si O O O O O O O O Si O O O O O Si O O O Hf Hf Hf Hf Hf Hf O Hf O Hf O O O O O Hf Hf O O O O Hf O O O Hf O O O O O Hf O O O O Hf Hf Hf Hf O O O O O O O O Hf O Hf O O O Hf O O O O Hf O O O O Hf O Hf O O Hf O O O O O Sr O O Sr Sr O Sr O Sr O O Nb Nb Sr O", "tags": "1111011000111011111000110010011000100100011110010011110001100100001101111212212111112121222112222111121212112122121122111121122111221122222212221111111111111111111", "positions_angstrom": [[9.818, 2.37, 14.489], [0.781, 6.784, 15.17], [8.285, 7.773, 11.895], [2.334, 7.335, 9.397], [8.864, 7.868, 6.25], [1.092, 4.492, 12.139], [3.488, 6.144, 13.68], [5.533, 2.681, 6.588], [7.373, 4.471, 5.948], [2.384, 2.802, 8.803], [2.071, 0.182, 12.179], [1.778, 6.057, 10.213], [5.82, 6.561, 10.716], [10.433, 10.126, 8.478], [4.35, 10.244, 10.628], [8.548, 1.324, 9.55], [8.506, 8.314, 10.334], [3.334, 1.789, 9.604], [7.676, 7.529, 9.202], [9.747, 3.645, 5.299], [7.304, 3.575, 8.392], [9.928, 2.061, 5.679], [9.582, 7.021, 12.362], [2.706, 0.849, 14.789], [4.35, 5.27, 8.708], [6.373, 3.944, 7.098], [2.379, 8.572, 10.461], [0.784, 9.171, 7.466], [3.167, 4.187, 8.588], [0.868, 8.342, 15.631], [9.987, 8.7, 16.428], [6.188, 0.344, 5.569], [8.029, 0.079, 7.414], [1.421, 7.861, 8.152], [4.325, 7.377, 13.169], [2.064, 2.247, 7.34], [4.922, 0.519, 7.922], [7.411, 2.467, 9.698], [10.311, 8.581, 6.329], [8.949, 4.845, 6.08], [3.718, 6.763, 8.787], [0.964, 9.364, 14.292], [7.835, 10.149, 15.446], [8.753, 4.722, 9.176], [4.673, 0.894, 9.521], [1.906, 10.106, 6.783], [2.13, 1.106, 6.207], [0.936, 4.686, 10.58], [5.07, 1.144, 6.421], [5.334, 5.141, 7.439], [3.102, 9.612, 11.517], [7.693, 8.859, 12.901], [5.978, 1.801, 9.963], [7.711, 5.915, 9.256], [7.746, 10.481, 5.808], [3.649, 1.097, 5.623], [9.071, 6.394, 5.575], [5.258, 5.147, 10.068], [8.178, 3.642, 10.485], [9.815, 1.931, 7.308], [0.899, 1.515, 5.208], [6.689, 4.356, 14.031], [9.45, 4.824, 7.637], [9.256, 0.728, 8.247], [8.181, 7.773, 7.735], [7.981, 8.925, 5.369], [4.636, 7.122, 11.594], [6.2, 2.695, 16.195], [8.751, 1.072, 5.091], [1.574, 0.35, 13.792], [6.107, 7.702, 9.556], [1.157, 3.288, 9.72], [11.027, 8.498, 19.055], [7.747, 9.163, 23.396], [5.834, 7.751, 18.458], [9.497, 6.579, 22.297], [5.995, 1.327, 22.294], [4.326, 5.084, 19.63], [5.995, 6.576, 22.298], [6.226, 8.235, 16.535], [7.907, 5.17, 19.695], [6.545, 4.148, 18.678], [0.634, 4.954, 16.328], [7.648, 1.165, 18.046], [2.494, 10.458, 23.765], [9.393, 3.927, 19.975], [0.75, 5.17, 21.818], [0.979, 6.397, 17.894], [0.746, 9.166, 23.396], [2.495, 6.577, 22.301], [0.743, 10.42, 21.812], [2.495, 1.102, 20.06], [1.024, 3.856, 18.093], [4.244, 10.415, 21.81], [0.746, 3.914, 23.398], [7.747, 2.44, 22.006], [2.494, 2.764, 23.822], [2.493, 6.054, 20.057], [9.556, 7.419, 18.124], [10.03, 3.975, 14.731], [7.584, 6.756, 18.312], [9.497, 8.015, 23.824], [9.555, 6.51, 20.056], [5.995, 10.456, 23.767], [7.671, 10.531, 19.732], [0.747, 7.696, 22.006], [9.67, 1.737, 15.93], [9.517, 0.754, 20.231], [9.494, 10.456, 23.771], [4.183, 10.347, 19.639], [9.497, 1.328, 22.296], [4.246, 9.163, 23.395], [0.845, 10.37, 19.715], [2.496, 8.017, 23.825], [5.948, 1.296, 20.096], [8.504, 9.225, 18.481], [7.748, 10.413, 21.811], [4.245, 7.69, 22.009], [2.155, 8.548, 16.581], [2.617, 9.086, 20.053], [4.449, 0.876, 17.825], [9.147, 0.155, 16.989], [0.746, 2.448, 22.004], [5.825, 2.295, 18.206], [8.2, 6.954, 14.997], [7.747, 7.69, 22.007], [9.493, 5.206, 23.768], [2.444, 7.726, 18.55], [4.131, 8.895, 18.165], [10.97, 0.477, 17.863], [5.996, 2.764, 23.821], [4.242, 5.163, 21.815], [11.013, 4.973, 19.574], [4.275, 6.399, 18.145], [7.744, 5.164, 21.813], [4.245, 2.441, 22.007], [5.994, 5.205, 23.77], [4.245, 3.912, 23.398], [9.498, 2.764, 23.824], [2.493, 1.329, 22.293], [6.038, 9.225, 19.805], [5.996, 8.015, 23.821], [7.746, 3.912, 23.396], [2.496, 5.207, 23.777], [5.181, 2.042, 13.441], [5.956, 6.282, 20.196], [7.127, 6.525, 11.704], [5.438, 8.024, 14.116], [2.313, 2.1, 17.283], [2.169, 3.964, 15.695], [9.976, 5.176, 10.116], [3.03, 3.59, 13.625], [7.149, 5.208, 16.362], [0.463, 1.554, 13.642], [1.333, 6.984, 12.813], [4.113, 3.37, 18.76], [8.804, 4.788, 12.743], [9.333, 5.349, 17.451], [8.422, 2.25, 13.611], [6.612, 2.579, 14.348], [7.251, 8.458, 14.832], [4.209, 9.718, 15.89], [3.389, 8.739, 12.868]]}, "run_times": ["melt and quench of 2 cells with the learned potential PET-MAD, 64 runs (163 atoms): 3,030 to 8,620 s each on 4 vCPUs (AMD EPYC, Intel Xeon).", "r²SCAN relaxation, 128 runs (163 atoms): 146 to 1,236 s each on 16 vCPUs (AMD EPYC, Intel Xeon).", "HSE06 single point, 4 runs (163 atoms): 432 to 804 s each on 16 vCPUs (AMD EPYC)."]}